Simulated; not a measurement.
{"formula": "MnCo3", "space_group": "P-6m2", "property": "plasma frequency and Fermi velocity", "method": {"name": "r²SCAN", "program": "The DFT code and BoltzTraP2 26.3.1", "known_error": "In our tests on 28 metals, its plasma frequencies missed the measured ones by 13% in the median and were mostly too high, most of all in the magnets Fe and FeSn, at 1.7 and 2.6 times the measured."}, "notes": ["BoltzTraP2 interpolated the bands from 325 irreducible k-points. The sums over the Fermi surface are at 300 K, without spin–orbit coupling. The plasma frequency is Drude's, unscreened. All electrons are taken to have one mean free path λ, which isn't calculated. Correlations that make electrons heavier are left out.", "These are the figures of the magnetic order that is given, and can change much with that order.", "The remaining notes are on the crystal's structure and ground state.", "r²SCAN puts the magnetic metals Cr, Fe and Co too low in energy beside many of their compounds, so one that has been made can seem unstable, most of all where that element is among its competing phases.", "r²SCAN can give a metal moments that are too large, or that the real one lacks, and can choose the wrong order."], "caution": "The crystal's structure or ground state is in some doubt; see the notes after the results.", "structure": {"cell": {"a": 2.564, "c": 8.103}, "sites": [["Mn", "1a", 0, 0, 0], ["Co", "1b", 0, 0, 0.5], ["Co", "2h", "1/3", "2/3", 0.2607]], "relaxed_in": "r²SCAN", "starting_structure": "a calculated one from the Alexandria database"}, "values": {"plasma_frequency_eV": 5.86, "rms_fermi_velocity_1e5_m_per_s": 4.35, "resistivity_times_mean_free_path_1e-16_ohm_m2": 9.17, "lowest_plasma_frequency_eV": 5.58, "highest_plasma_frequency_eV": 6.0, "resistivity_times_mean_free_path_along_best_axis_1e-16_ohm_m2": 7.9, "resistivity_times_mean_free_path_along_worst_axis_1e-16_ohm_m2": 13.6, "spin_polarisation_of_current_percent": 76}, "ground_state": {"method": "r²SCAN", "program": "dft", "energy_above_hull_meV_per_atom": 199, "magnetic_order": "ferromagnetic"}, "notes_on_the_results": {"notes": ["The plasma frequency is 6.00 eV in the ab plane and 5.58 along c, with a root mean square of 5.86.", "The resistivity times λ is 7.90 × 10⁻¹⁶ Ω m² in the ab plane and 13.6 along c, with a harmonic mean of 9.17.", "The mean plasma frequency is 5.51 eV for the majority spin and 2.02 eV for the minority spin, which add in squares. In these sums the two spins have 0.14 and 0.66 states per eV and atom, with root-mean-square velocities of 9.65 and 1.65 × 10⁵ m/s. With one relaxation time, the current's spin polarisation is 76%, in favour of the majority spin.", "The remaining notes are on the crystal's structure and ground state.", "Another structure of this formula, one from the Materials Project in space group Pm-3m, lies 105 meV per atom below the crystal."]}, "run_times": {"this_property": ["r²SCAN single point with band energies (4 atoms, 6,084 k-points, bands at 148 k-points, spin-polarised): 80 s on 4 vCPUs (AMD EPYC).", "r²SCAN single point with band energies, 2 runs (4 atoms, 6,084 k-points, spin-polarised): 22 s (bands at 325 k-points) and 23 s (bands at 320 k-points) on 16 vCPUs (AMD EPYC).", "BoltzTraP2, band interpolation and Boltzmann transport, 2 runs (4 atoms, 12 bands): 36 s (148 irreducible k-points) and 40 s (325 irreducible k-points) on 4 vCPUs (AMD EPYC).", "Together these used 22 vCPU-minutes."]}}